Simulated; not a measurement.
{"formula": "Nb6Ni16Ge7", "space_group": "Fm-3m", "property": "plasma frequency and Fermi velocity", "method": {"name": "r²SCAN", "program": "The DFT code and BoltzTraP2 26.3.1", "known_error": "In our tests on 28 metals, its plasma frequencies missed the measured ones by 13% in the median and were mostly too high, most of all in the magnets Fe and FeSn, at 1.7 and 2.6 times the measured."}, "notes": ["BoltzTraP2 interpolated the bands from 72 irreducible k-points. The sums over the Fermi surface are at 300 K, without spin–orbit coupling. The plasma frequency is Drude's, unscreened. All electrons are taken to have one mean free path λ, which isn't calculated. Correlations that make electrons heavier are left out."], "values": {"plasma_frequency_eV": 1.8, "rms_fermi_velocity_1e5_m_per_s": 1.58, "resistivity_times_mean_free_path_1e-16_ohm_m2": 26.8}, "structure": {"cell": {"a": 11.356}, "sites": [["Nb", "24e", 0.2967, 0, 0], ["Ni", "32f", 0.1172, 0.1172, 0.1172], ["Ni", "32f", 0.3324, 0.3324, 0.3324], ["Ge", "4a", 0, 0, 0], ["Ge", "24d", 0, 0.25, 0.25]], "relaxed_in": "r²SCAN", "starting_structure": "a calculated one from the Materials Project"}, "ground_state": {"method": "r²SCAN", "program": "dft", "energy_above_hull_meV_per_atom": 3, "magnetic_order": "none"}, "notes_on_the_results": {"notes": ["On their own k-mesh, these sums have 0.62 states per eV and atom at the Fermi level."]}, "run_times": {"this_property": ["r²SCAN single point with band energies, 5 runs (29 atoms, 5×5×5 k-mesh): from 10 s (bands at 16 k-points) to 1.7 min (bands at 320 k-points) on 16 vCPUs (AMD EPYC), summing to 4.3 min.", "BoltzTraP2, band interpolation and Boltzmann transport, 3 runs (29 atoms, 14 bands): from 4 s (29 irreducible k-points) to 5 s (72 irreducible k-points) on 4 vCPUs (AMD EPYC), summing to 14 s.", "Together these used 71 vCPU-minutes."]}}